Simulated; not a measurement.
{"formula": "C2H6N2S", "space_group": "P-1", "property": "spin–orbit splittings at the band edges", "method": {"name": "r²SCAN with spin–orbit coupling", "program": "dft", "known_error": "In our tests on 11 semiconductors with no atom heavier than tellurium, r²SCAN's split-off energies were typically 5% under the measured ones (in Carrier and Wei, arXiv:cond-mat/0403409), while its gaps are usually too narrow, and its spin splittings have had only one test against measurement (Sakano et al., arXiv:1205.3005)."}, "notes": ["The bands, and so the gap, were made self-consistent with spin–orbit coupling, with no atom moved.", "The crystal has an inversion, which with time reversal keeps every level twofold, so no band's spins are split.", "Coordinates of k are in the reciprocal axes of the conventional cell.", "The remaining notes are on the crystal's structure and ground state.", "In a crystal of molecules, the gap in r²SCAN+rVV10 was typically 35 to 45% narrower than by G₀W₀ in our tests."], "values": {"r²SCAN_gap_without_the_coupling_eV": 4.08, "r²SCAN_gap_with_the_coupling_eV": 4.08, "valence_top_at": "near k = (−0.35, 0.33, 0.19)", "conduction_bottom_at": "zone-boundary point k = (0.5, 0, 0)", "valence_spin_splitting_meV": 0, "valence_spin_splitting_coefficient_α_eV_Å": 0, "conduction_spin_splitting_meV": 0, "conduction_spin_splitting_coefficient_α_eV_Å": 0}, "structure": {"cell": {"a": 7.581, "b": 7.692, "c": 7.71, "alpha": 77.58, "beta": 74.37, "gamma": 82.14}, "sites": [["C", "2i", 0.1954, 0.2165, 0.0385], ["C", "2i", 0.1936, 0.5558, 0.6097], ["C", "2i", 0.2666, 0.1078, 0.748], ["C", "2i", 0.2872, 0.5835, 0.2723], ["H", "2i", 0.0105, 0.164, 0.896], ["H", "2i", 0.0727, 0.2235, 0.15], ["H", "2i", 0.0807, 0.4705, 0.6734], ["H", "2i", 0.1841, 0.6595, 0.6893], ["H", "2i", 0.111, 0.7593, 0.4059], ["H", "2i", 0.2489, 0.3485, 0.9909], ["H", "2i", 0.2977, 0.1216, 0.0921], ["H", "2i", 0.3238, 0.4758, 0.6104], ["H", "2i", 0.339, 0.324, 0.3988], ["H", "2i", 0.4603, 0.3839, 0.1715], ["H", "2i", 0.4947, 0.1473, 0.8297], ["H", "2i", 0.4603, 0.9343, 0.373], ["N", "2i", 0.1464, 0.1553, 0.8942], ["N", "2i", 0.1908, 0.6424, 0.4236], ["N", "2i", 0.3785, 0.4219, 0.2877], ["N", "2i", 0.4457, 0.1098, 0.7336], ["S", "2i", 0.1904, 0.0508, 0.5789], ["S", "2i", 0.298, 0.7183, 0.0617]], "relaxed_in": "r²SCAN+rVV10", "starting_structure": "a measured one from the Crystallography Open Database"}, "ground_state": {"method": "r²SCAN+rVV10", "program": "dft", "energy_above_hull_meV_per_atom": 81, "magnetic_order": "none"}, "notes_on_the_results": {"notes": ["Without the coupling, neither edge is a threefold level that lies clear of the other bands, so no split-off energy is given."]}, "run_times": {"this_property": ["r²SCAN single point, 2 runs (44 atoms): 6 s (3×3×3 k-mesh) and 19 s (96 k-points) on 16 vCPUs.", "r²SCAN single point with band energies, 3 runs (44 atoms, 3×3×3 k-mesh): from 9 s (bands at 52 k-points) to 12 s (bands at 30 k-points) on 16 vCPUs, summing to 31 s.", "r²SCAN+SOC single point with band energies (44 atoms, 3×3×3 k-mesh, with a search for the band edges over many further k-points): 26 s on 16 vCPUs (Intel Xeon).", "Together these used 22 vCPU-minutes."]}}